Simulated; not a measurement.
{"material": "amorphous SiO₂/largely crystalline HfO₂ with an oxide layer of 75% Ti and 25% Mg", "family": "dipole layers between amorphous silica and largely crystalline hafnia", "design": {"dopant": "Mg", "codopant": "Ti", "share": 75}, "added_cations_1e14_per_cm2": {"Mg": 1.81, "Ti": 5.44}, "method": "Learned potentials made this structure. NEP89 quenched the two films, and PET-MAD relaxed them, and then, with every mass set to 25 u, melted the middle of the stack at 5000 K, held it at 3200 K for 4.5 ps, cooled it to 1400 K in 9 ps and then to 100 K, and relaxed it. r²SCAN at 500 eV (PAW, Γ point, dipole correction) then relaxed it for up to 12 steps, towards 0.12 eV/Å. Atoms tagged 0 stayed where the potentials put them, and those tagged 2 moved as one body. The undoped stacks' and crystalline oxides' values were calculated beforehand in the DFT code, with the same PAW files. A threshold shift is the vacuum step of a blank, which is the same stack with a layer of HfO₂, less this stack's.", "check_against_measurements": "This method missed its check: for six elements, differences between mean shifts were 0.32 V off, where 0.25 was allowed and predicting no change gives 0.44. That supports a large change's direction, and not its size. The other quantities are unchecked. Measured with Ti alone, in other stacks: about +0.25 V for 1 nm of its oxide (Maeng et al., Applied Physics Letters 96, 082905, 2010).", "limits": "There is no silicon channel, gate metal or fixed charge, and the layer was put at the interface by hand. The potentials have no explicit long-range electrostatics. PET-MAD's energies favour large dipoles more than r²SCAN's do, so it probably exaggerates differences between layers. The slab's free faces can set its gap. The melt's height is fixed by an assumed volume for each oxide, which the added thickness mostly repeats.", "note": "This is one small glass. Its step scatters from glass to glass by 0.6 to 1.2 V, depending on the layer, so only the mean of many is a prediction. A state's shares are as the DFT code divides it among the atoms, and another division would give other shares.", "zero_of_the_shifts": "The blank only adds HfO₂ to HfO₂, which should shift nothing, yet its vacuum step lies 0.26 ± 0.05 V from that of the stack with no layer, for an unknown cause. So the zero of these shifts is unsure by about that much, and those from the blank were mostly more negative than the measured ones. This layer's mean shift is negative from the blank and positive from the stack with no layer, so the calculation doesn't show which way it moves a threshold.", "threshold_shift_of_all_cells_V": {"mean": -0.209, "standard_error": 0.064, "cells": 125, "mean_from_the_stack_with_no_layer": 0.057}, "r2SCAN": {"vacuum_step_hafnia_less_silica_eV": -0.611, "slab_gap_eV": 3.167, "highest_filled_state_shares": {"O": 0.94, "Si": 0.0, "Hf": 0.05, "Ti": 0.01, "Mg": 0.0}, "lowest_empty_state_shares": {"O": 0.19, "Si": 0.0, "Hf": 0.02, "Ti": 0.78, "Mg": 0.0}, "threshold_shift_V": 0.157, "largest_force_left_eV_per_angstrom": 0.042, "dopants": {"Mg": {"effective_coordination_number": 3.75, "oxygen_bond_angstrom": 1.988, "share_of_its_oxygens_on_Si": 0.71, "share_of_its_oxygens_on_Hf": 0.29}, "Ti": {"effective_coordination_number": 4.53, "oxygen_bond_angstrom": 1.878, "share_of_its_oxygens_on_Si": 0.21, "share_of_its_oxygens_on_Hf": 0.79}}, "Si_O_Si_bridges": 42, "oxygens_on_one_Si": 12, "O_O_bonds": 0}, "structure_from_the_learned_potentials": {"cell_angstrom": [10.5, 10.5, 29.0], "elements": "O O Si Si Si O O O Si O O Si O O Si O Si O Si Si O O O O O Si O Si O O O O Si O Si Si O O Si O O O O Si O O O O O O Si O O Si O O O O O O Si O Si O Si Si O O O Si Si O O O O O O O Hf O O Hf O Hf O Hf Hf O Hf O Hf Hf O O Hf O O O Hf O O O O O O Hf O O Hf O O Hf O O Hf O Hf O Hf O Hf Hf Hf O Hf O Hf O O O Hf O O O O O O O O O Hf O O Hf O Ti O O O O Ti Mg O Ti O Mg Ti O Ti O O O O O O Ti", "tags": "1110001110011001101110100001111000000010001001111010111100111110101110002211112111212211122112112221222112211121111121111221221112121211221111121111111111111111111111", "positions_angstrom": [[5.365, 9.316, 10.777], [9.201, 0.853, 10.819], [0.388, 5.9, 11.132], [5.177, 0.056, 6.985], [10.236, 8.836, 7.371], [8.065, 0.122, 8.685], [9.973, 0.27, 18.014], [2.13, 9.857, 10.412], [4.383, 3.854, 12.301], [1.141, 4.42, 7.765], [4.697, 5.555, 5.805], [1.423, 2.997, 11.72], [6.59, 1.18, 10.778], [2.021, 5.082, 5.4], [1.091, 3.98, 6.199], [1.127, 7.004, 12.08], [4.77, 1.703, 14.137], [6.965, 6.523, 6.948], [9.075, 10.056, 9.824], [4.812, 5.176, 9.569], [1.045, 6.177, 9.654], [5.476, 10.496, 8.548], [7.946, 6.86, 9.283], [4.266, 1.364, 6.586], [8.49, 2.088, 6.956], [3.159, 6.142, 5.931], [2.283, 10.496, 5.615], [5.382, 0.318, 10.118], [0.448, 4.304, 11.496], [1.483, 1.979, 10.481], [5.008, 6.787, 9.763], [9.384, 10.019, 6.575], [2.674, 8.983, 6.129], [4.204, 9.258, 6.706], [2.622, 1.268, 6.599], [8.585, 3.684, 6.612], [8.774, 4.814, 7.792], [2.877, 6.382, 7.518], [2.425, 0.798, 9.804], [6.706, 0.15, 6.379], [2.934, 7.616, 5.247], [1.292, 8.655, 6.96], [7.838, 0.771, 13.113], [8.154, 0.487, 7.106], [1.854, 2.555, 6.02], [8.544, 8.883, 10.821], [3.248, 4.764, 9.429], [5.475, 7.736, 15.248], [5.2, 4.524, 11.058], [9.471, 7.399, 7.179], [3.331, 4.294, 15.208], [7.084, 4.106, 6.021], [6.79, 7.198, 11.633], [7.934, 1.529, 11.679], [5.064, 2.452, 12.728], [6.905, 9.949, 15.189], [10.009, 3.853, 5.766], [5.543, 4.683, 8.168], [3.268, 2.346, 14.555], [9.276, 6.23, 11.347], [8.181, 7.319, 10.797], [4.149, 7.517, 12.146], [1.696, 1.684, 14.498], [2.164, 1.002, 8.158], [5.333, 7.728, 11.074], [2.068, 5.464, 8.581], [1.038, 2.229, 13.111], [3.987, 1.156, 10.246], [7.142, 5.452, 14.443], [8.352, 6.4, 7.811], [6.032, 5.204, 6.695], [10.206, 9.215, 8.952], [9.434, 3.335, 22.109], [1.929, 10.196, 21.49], [7.208, 2.802, 18.934], [0.812, 1.92, 15.869], [2.354, 7.349, 14.327], [7.581, 1.419, 16.992], [3.371, 8.596, 21.938], [7.556, 6.544, 18.233], [5.746, 9.046, 19.07], [0.728, 10.295, 16.408], [10.013, 8.679, 23.753], [5.985, 3.675, 20.706], [1.959, 1.601, 23.415], [3.14, 1.559, 21.752], [5.841, 2.595, 17.34], [5.087, 5.733, 20.829], [7.982, 1.417, 15.007], [4.188, 3.378, 21.905], [8.746, 1.416, 21.904], [0.635, 10.491, 19.763], [10.226, 5.211, 19.844], [6.87, 4.752, 22.649], [5.996, 10.394, 20.832], [0.722, 8.258, 15.939], [9.825, 7.029, 21.868], [7.272, 7.742, 23.68], [5.996, 6.616, 22.728], [2.864, 3.67, 11.896], [9.94, 10.171, 21.613], [1.564, 3.551, 21.615], [2.04, 8.647, 23.569], [6.748, 2.022, 21.483], [1.938, 10.306, 18.076], [0.686, 6.922, 23.328], [1.783, 6.811, 21.63], [1.966, 1.705, 19.992], [6.081, 7.135, 19.567], [1.702, 3.87, 17.82], [1.952, 5.026, 23.638], [3.572, 5.006, 18.075], [9.784, 5.183, 16.828], [8.998, 3.143, 14.877], [8.565, 4.508, 13.536], [9.402, 10.436, 15.419], [8.779, 5.239, 21.87], [9.892, 1.754, 20.175], [0.866, 3.372, 19.617], [6.89, 4.345, 16.916], [1.077, 6.811, 19.672], [3.083, 5.172, 21.929], [0.571, 3.384, 23.309], [0.248, 8.53, 19.553], [8.442, 8.539, 22.275], [9.955, 1.419, 23.597], [3.89, 9.862, 18.532], [7.673, 4.735, 20.229], [4.949, 0.437, 16.996], [7.439, 10.332, 22.273], [6.685, 6.361, 16.255], [9.976, 5.21, 23.65], [4.821, 3.596, 18.943], [5.456, 8.387, 21.491], [7.496, 7.061, 21.175], [3.159, 8.429, 19.924], [4.001, 6.762, 22.99], [4.367, 0.02, 22.176], [8.222, 7.622, 15.913], [5.977, 2.176, 15.12], [8.393, 4.62, 18.324], [4.493, 0.826, 19.789], [2.523, 5.068, 19.894], [0.747, 10.269, 23.203], [7.754, 0.253, 19.736], [8.553, 1.362, 18.608], [3.584, 8.796, 16.645], [1.71, 4.231, 15.167], [5.058, 6.371, 17.965], [9.619, 8.37, 13.53], [5.139, 9.641, 15.602], [4.24, 6.785, 13.974], [4.568, 0.104, 14.135], [0.361, 3.823, 16.495], [3.515, 5.824, 15.93], [2.45, 8.416, 11.581], [2.421, 7.473, 16.24], [10.149, 5.683, 13.964], [8.463, 8.952, 14.835], [8.124, 3.114, 12.073], [9.807, 3.041, 18.087], [1.798, 0.088, 14.653], [4.201, 4.718, 13.762], [2.041, 6.645, 17.888], [4.146, 3.622, 16.496], [0.463, 7.24, 13.971]]}, "structure_after_r2SCAN": {"cell_angstrom": [10.5, 10.5, 29.0], "elements": "O O Si Si Si O O O Si O O Si O O Si O Si O Si Si O O O O O Si O Si O O O O Si O Si Si O O Si O O O O Si O O O O O O Si O O Si O O O O O O Si O Si O Si Si O O O Si Si O O O O O O O Hf O O Hf O Hf O Hf Hf O Hf O Hf Hf O O Hf O O O Hf O O O O O O Hf O O Hf O O Hf O O Hf O Hf O Hf O Hf Hf Hf O Hf O Hf O O O Hf O O O O O O O O O Hf O O Hf O Ti O O O O Ti Mg O Ti O Mg Ti O Ti O O O O O O Ti", "tags": "1110001110011001101110100001111000000010001001111010111100111110101110002211112111212211122112112221222112211121111121111221221112121211221111121111111111111111111111", "positions_angstrom": [[5.431, 9.354, 10.773], [9.273, 0.878, 10.739], [0.426, 5.912, 11.093], [5.177, 0.056, 6.985], [10.236, 8.836, 7.371], [8.065, 0.122, 8.685], [10.18, 0.081, 17.814], [2.152, 9.876, 10.424], [4.489, 3.756, 12.178], [1.141, 4.42, 7.765], [4.697, 5.555, 5.805], [1.493, 2.999, 11.648], [6.64, 1.236, 10.651], [2.021, 5.082, 5.4], [1.091, 3.98, 6.199], [1.204, 7.008, 12.0], [4.934, 1.57, 13.956], [6.965, 6.523, 6.948], [9.09, 10.055, 9.809], [4.83, 5.21, 9.547], [1.011, 6.185, 9.596], [5.476, 10.496, 8.548], [7.976, 6.869, 9.284], [4.266, 1.364, 6.586], [8.49, 2.088, 6.956], [3.159, 6.142, 5.931], [2.283, 10.496, 5.615], [5.407, 0.348, 10.101], [0.519, 4.318, 11.472], [1.502, 2.016, 10.389], [5.048, 6.818, 9.722], [9.384, 10.019, 6.575], [2.674, 8.983, 6.129], [4.204, 9.258, 6.706], [2.622, 1.268, 6.599], [8.585, 3.684, 6.612], [8.774, 4.814, 7.792], [2.877, 6.382, 7.518], [2.445, 0.805, 9.791], [6.706, 0.15, 6.379], [2.934, 7.616, 5.247], [1.292, 8.655, 6.96], [7.871, 0.786, 12.946], [8.154, 0.487, 7.106], [1.854, 2.555, 6.02], [8.574, 8.893, 10.825], [3.254, 4.814, 9.45], [5.664, 7.593, 15.059], [5.28, 4.504, 10.974], [9.471, 7.399, 7.179], [3.501, 4.16, 15.051], [7.084, 4.106, 6.021], [6.819, 7.209, 11.613], [7.987, 1.569, 11.54], [5.185, 2.353, 12.559], [7.077, 9.832, 14.966], [10.009, 3.853, 5.766], [5.543, 4.683, 8.168], [3.423, 2.183, 14.378], [9.315, 6.224, 11.337], [8.218, 7.327, 10.798], [4.198, 7.533, 12.093], [1.857, 1.53, 14.306], [2.164, 1.002, 8.158], [5.381, 7.761, 11.031], [2.068, 5.464, 8.581], [1.128, 2.165, 12.999], [4.004, 1.17, 10.236], [7.318, 5.35, 14.299], [8.352, 6.4, 7.811], [6.032, 5.204, 6.695], [10.206, 9.215, 8.952], [9.691, 3.157, 21.886], [2.185, 10.018, 21.267], [7.394, 2.612, 18.74], [1.03, 1.755, 15.709], [2.501, 7.195, 14.194], [7.748, 1.253, 16.8], [3.628, 8.418, 21.716], [7.742, 6.354, 18.071], [5.989, 8.913, 18.848], [0.909, 10.161, 16.214], [10.269, 8.501, 23.531], [6.235, 3.49, 20.506], [2.216, 1.423, 23.192], [3.396, 1.381, 21.529], [6.016, 2.439, 17.154], [5.34, 5.56, 20.63], [8.172, 1.305, 14.826], [4.445, 3.2, 21.682], [9.002, 1.238, 21.682], [0.863, 10.314, 19.55], [10.448, 5.009, 19.673], [7.126, 4.574, 22.427], [6.252, 10.235, 20.617], [0.873, 8.129, 15.772], [10.082, 6.851, 21.645], [7.528, 7.564, 23.457], [6.253, 6.438, 22.506], [2.953, 3.623, 11.823], [10.196, 9.993, 21.391], [1.82, 3.373, 21.393], [2.296, 8.469, 23.346], [7.004, 1.841, 21.28], [2.155, 10.132, 17.862], [0.942, 6.744, 23.106], [2.039, 6.633, 21.407], [2.205, 1.532, 19.765], [6.279, 6.992, 19.382], [1.887, 3.713, 17.629], [2.208, 4.848, 23.415], [3.772, 4.854, 17.888], [9.997, 5.053, 16.685], [9.187, 3.032, 14.704], [8.744, 4.436, 13.394], [9.574, 10.331, 15.233], [9.035, 5.061, 21.647], [10.134, 1.588, 19.948], [1.075, 3.176, 19.418], [7.068, 4.182, 16.727], [1.262, 6.609, 19.492], [3.339, 4.994, 21.707], [0.828, 3.206, 23.087], [0.496, 8.352, 19.358], [8.698, 8.361, 22.052], [10.211, 1.241, 23.374], [4.122, 9.716, 18.322], [7.929, 4.526, 20.026], [5.129, 0.274, 16.757], [7.695, 10.154, 22.05], [6.839, 6.219, 16.112], [10.232, 5.032, 23.427], [5.04, 3.469, 18.742], [5.712, 8.209, 21.269], [7.749, 6.887, 20.946], [3.451, 8.276, 19.705], [4.257, 6.584, 22.767], [4.623, -0.158, 21.954], [8.387, 7.481, 15.849], [6.134, 2.046, 14.942], [8.581, 4.445, 18.119], [4.754, 0.691, 19.561], [2.755, 4.917, 19.687], [1.003, 10.091, 22.98], [8.031, 0.079, 19.549], [8.763, 1.2, 18.386], [3.778, 8.636, 16.442], [1.886, 4.107, 14.991], [5.247, 6.241, 17.776], [9.721, 8.252, 13.422], [5.318, 9.495, 15.372], [4.384, 6.658, 13.835], [4.746, -0.032, 13.908], [0.545, 3.68, 16.306], [3.698, 5.686, 15.772], [2.501, 8.486, 11.658], [2.589, 7.326, 16.096], [10.327, 5.588, 13.893], [8.613, 8.8, 14.755], [8.216, 3.141, 11.903], [9.984, 2.862, 17.862], [1.928, -0.075, 14.382], [4.374, 4.597, 13.639], [2.218, 6.482, 17.71], [4.309, 3.46, 16.318], [0.6, 7.157, 13.9]]}, "run_times": ["melt and quench of 2 cells with the learned potential PET-MAD, 64 runs (166 atoms): 2,293 to 5,733 s each on 4 vCPUs (AMD EPYC, Intel Xeon).", "r²SCAN relaxation, 127 runs (166 atoms): 90 to 1,188 s each on 16 vCPUs (AMD EPYC, Intel Xeon).", "HSE06 single point, 4 runs (166 atoms): 429 to 590 s each on 16 vCPUs (AMD EPYC)."]}